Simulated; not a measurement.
{"formula": "NiO2", "space_group": "P-3m1", "property": "point defect", "of": {"defect": "N on O's site"}, "method": {"name": "r²SCAN+rVV10 supercell at one k-point, searched from several starting structures in PBEsol, corrected for its size, and set against HSE06's band edges", "program": "VASP 6.6.1, with our DFT code for the band edges and the permittivity, and pydefect 0.10.1 for the correction", "known_error": "Twenty-four acceptors' levels were 0.26 eV from measured ones on average, and mostly too deep; formation energies were 0.5 eV off for Schottky and Frenkel pairs, nearly all in halides, and a like calculation of neutral oxygen vacancies was 0.8 eV off."}, "notes": ["Charges from +1 to −1 were calculated, in a supercell of 72 atoms whose images lie 9.6 Å apart. There, at one mean-value k-point, away from Γ, VASP relaxed seven defect structures with PBEsol, and then, with r²SCAN+rVV10, the best at each charge that the defect held. A relaxation stops, often at its first step in the second functional, once it is predicted to gain under 4 meV more in the first or 8 meV in the second, and that gain is counted. One that runs out of steps may have up to 50 meV left. The size correction (after Kumagai and Oba) uses a static permittivity of 4.5 to 17.9 by axis.", "The remaining notes are on the crystal's structure and ground state.", "The gap in r²SCAN+rVV10 is typically 20 to 30% too narrow, by our tests."], "caution": "Some of these results are doubtful; see the notes after them.", "values": {"host_band_gap_eV": 2.48, "stable_charges": [1, 0, -1], "transition_levels": [{"charges": "+1/0", "above_valence_band_eV": 0.7, "below_conduction_band_eV": 1.78}, {"charges": "0/-1", "above_valence_band_eV": 1.66, "below_conduction_band_eV": 0.83}], "formation_energy_with_fermi_level_at_valence_band_top_eV": {"+1": 3.83, "0": 4.53, "-1": 6.18}, "formation_energy_with_fermi_level_in_mid_gap_eV": 4.53, "growth_for_these_energies": {"chemical_potentials_from_elements_at_0_K_eV": {"N": -1.06, "O": 0.0}, "in_equilibrium_with": ["the phases into which the crystal would decompose, in its place", "solid Ni₂O₃ (structure by analogy)", "solid Ni(NO₃)₂ from the Materials Project"]}, "unpaired_electrons": {"+1": 0, "0": 1, "-1": 0}, "capture_of_a_carrier": {"charge_before": -1, "captures": "hole", "zero_phonon_line_eV": 1.66, "relaxation_energy_eV": 0.16, "mean_phonon_energy_meV": 62, "huang_rhys_factor": 2.6, "classical_barrier_to_nonradiative_capture_eV": 3.4, "emission_peak_if_radiative_eV": 1.49, "emission_width_at_300_K_eV": 0.26}}, "structure": {"cell": {"a": 2.772, "c": 4.335}, "sites": [["Ni", "1a", 0, 0, 0], ["O", "2d", "1/3", "2/3", 0.2168]], "relaxed_in": "r²SCAN+rVV10", "starting_structure": "a guess, made by putting other elements into another crystal's structure, and relaxing or resizing it with learned potentials"}, "ground_state": {"method": "r²SCAN+rVV10", "program": "our DFT code", "energy_above_hull_meV_per_atom": 19, "magnetic_order": "none"}, "notes_on_the_results": {"notes": ["Aligned by the mean electrostatic potential, HSE06's valence-band top lies 0.80 eV below r²SCAN+rVV10's, and its conduction-band bottom 0.49 eV above r²SCAN+rVV10's, whose gap is 1.19 eV with the supercell's settings. Unless it is said below, a deep level stays put while those edges move, so its depth changes by that edge's shift.", "At a charge of −1, it has 3 Ni at 1.85 Å, where O had 3 Ni at 1.86 Å. At a charge of 0, with one unpaired electron and 56% of the atoms' spin on one N, it has 3 Ni at 1.82 Å, where O had 3 Ni at 1.86 Å. At a charge of +1, it has 3 Ni at 1.81 Å, where O had 3 Ni at 1.86 Å.", "By these energies the crystal can't form from O₂ at 1000 K and 1 bar (−1.10 eV for O), so, of the growths that its competing phases allow, the one that needs the least of that gas is taken, whether or not it is the best. These energies put the crystal 8 meV per atom above its competing phases of other formulas, which is within the functional's error, so it is taken as level with them, which narrows the chemical potentials' range or fixes them.", "At a charge of −1 the defect can capture a hole from the valence-band top, which frees 1.66 eV. The atoms then move, by 0.7 amu^½ Å in mass-weighted distance, and give 0.16 eV to phonons, so the emission peaks at 1.49 eV. Of that relaxation, 0.04 eV is the correction for the cell's size, mostly for the ions' polarisation beyond it. The motion and its forces are only those within the cell. By the forces that set off that motion, the phonons' mean energy is 62 meV, and so the Huang–Rhys factor is 2.6. That makes the band 0.24 eV wide at half its height in the cold, and 0.26 eV at 300 K. The two states' parabolas cross 3.4 eV up, which is the classical barrier to capture without light. Any error in HSE06's gap passes into these energies. Stiff modes rule the phonons' mean energy, so the Huang–Rhys factor is a lower bound. In our tests in GaN, this method's emission peaks were 0.15 to 0.9 eV too low.", "These further numbers aren't settled. At a charge of 0 the search for a trapped hole found one that is bound by 0.92 eV, but only 24% of it lies on its leading atom. The distortion that traps the hole costs 0.17 eV, so that its light would peak at 1.39 eV.", "The level (+1/0) lies inside r²SCAN's own valence band, and would leave the gap if it moved with that edge to HSE06's. Only the nearest neighbours are listed, so longer bonds may be left out. The host's Ni may turn high-spin beside a defect, which wasn't sought, so lower states may have been missed. In such a compound of Ni, HSE06's gap may be too wide as well as too narrow, and the levels' depths err with it. The edges' error also passes into the formation energies of charged states, and of those with a shallow or localised carrier.", "The remaining notes are on the crystal's structure and ground state.", "The crystal's relaxation began in space group C2/m with 3 atoms in the primitive cell, and ended within 0.03 Å of the higher symmetry of space group P-3m1."]}, "run_times": {"this_property": ["Our DFT code, r²SCAN single point, 2 runs (3 atoms): 4 s (288 k-points) and 8 s (1,296 k-points) on 4 vCPUs (AMD EPYC).", "Our DFT code, r²SCAN single point with band energies, 4 runs (3 atoms): from 4 s (288 k-points, bands at 54 k-points) to 8 s (288 k-points, bands at 518 k-points) on 4 vCPUs (AMD EPYC), summing to 23 s.", "Our DFT code, HSE06 single point with band energies (3 atoms, 600 k-points, bands at 7 k-points): 34 s on 16 vCPUs (AMD EPYC).", "Our DFT code, r²SCAN DFPT Γ-point phonons, permittivity and Born charges with their ground state (3 atoms, 726 k-points, 864-point k-mesh for the field's response in a reduced basis, 2,048-point k-mesh for the sum of the electric susceptibility): 57 s on 16 vCPUs (AMD EPYC).", "pydefect, finite-size charge corrections, 13 runs: 2 to 3 s each on 4 vCPUs (AMD EPYC), summing to 29 s.", "Its runs, timed or not, include those on the perfect crystal, and any on an element, but not those behind its hull of competing phases."]}}